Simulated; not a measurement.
{"formula": "LiCuO", "space_group": "I4/mmm", "property": "refractive index and optical absorption", "method": {"name": "r²SCAN by independent particles, moved to HSE06's gap, without excitons, local fields, phonons or spin–orbit coupling", "program": "dft", "known_error": "In our tests on 54 crystals with direct gaps over 1.2 eV, it missed the refractive index measured below the gap by 3% on average, while Abbe numbers were about a quarter too high, and absorption near the edge was often only half the measured."}, "notes": ["The onsets share the error of HSE06's gap. In our tests on 80 compounds of Cu or Ag, HSE06 missed the measured gap by 0.35 eV on average, and was usually too narrow.", "Coordinates of k are in the reciprocal axes of the conventional cell.", "The remaining notes are on the crystal's structure and ground state.", "r²SCAN puts Cu's and Ag's filled d levels too high, so such a compound's gap is typically 0.8 to 1.5 eV too narrow, and can close."], "caution": "Some of these results are doubtful; see the notes after them.", "values": {"refractive_index_at_long_wavelengths": 2.23, "electronic_permittivity": 4.96, "refractive_index_at_589_nm": 2.4, "refractive_index_at_589_nm_by_polarisation": {"across c": 2.44, "along c": 2.32}, "birefringence_at_long_wavelengths": 0.076, "birefringence_at_589_nm": 0.123, "abbe_number": null, "onset_of_direct_absorption_at_1_per_μm_eV": 3.01, "onset_above_band_gap_eV": 0.71, "onset_of_direct_absorption_at_10_per_μm_eV": 3.1, "direct_absorption_at_589_nm_per_μm": 0, "efficiency_of_an_ideal_solar_cell_0.5_μm_thick_by_direct_absorption_percent": 3.3}, "structure": {"cell": {"a": 8.394, "c": 3.824}, "sites": [["Li", "8i", 0.3518, 0, 0], ["Cu", "8h", 0.3412, 0.3412, 0], ["O", "8j", 0.1904, 0.5, 0]], "relaxed_in": "r²SCAN", "starting_structure": "a measured one from the Crystallography Open Database"}, "ground_state": {"method": "r²SCAN", "program": "dft", "energy_above_hull_meV_per_atom": 0, "magnetic_order": "none"}, "notes_on_the_results": {"notes": ["Every transition is moved up by 0.92 eV, which makes the least direct gap 2.99 eV, as in HSE06. The band gap in HSE06 is 2.29 eV, and without phonons nothing is absorbed between the two.", "The transition across r²SCAN's least direct gap, at a point near k = (1, 0, 0.36), is forbidden or nearly so: its Kane energy 2|p|²/m is under 0.01 eV. The first transition at that point whose mean Kane energy is 1 eV or more lies 1.26 eV higher.", "Some polarisation reaches 1 per μm at 3.00 eV, and at 3.23 eV all of them do, a spread of 0.23 eV. By axis, it is first reached at 3.00 eV across c and 3.23 eV along c.", "Up to 10 eV, the mean ε₂, smoothed, has peaks of 8.8 at 4.4 eV and 2.9 at 8.9 eV.", "The mean index rises by 0.1772 from 656 to 486 nm, for an Abbe number of 7.9, which doesn't count, since with phonons the crystal would absorb some of that light across its indirect gap.", "Sunlight (AM1.5G) offers 9.1 mA/cm² above the band gap of 2.29 eV, of which a film 500 nm thick on a mirror, with no reflection at its front, absorbs 1.8 by direct transitions. With only the radiative loss of a perfect absorber with that gap, a film's efficiency would be 3.3%. With so indirect a gap a real film also absorbs with a phonon's help, as silicon does, and could be far more efficient."]}, "run_times": {"this_property": ["HSE06 single point with band energies (12 atoms, 192 k-points, bands at 2 k-points): 28 s on 16 vCPUs (AMD EPYC).", "r²SCAN single point with independent-particle optics, 2 runs (12 atoms, 160 k-points): 11 s (1 k-point for the optics, 17 empty bands) and 2.4 min (32 empty bands) on 4 vCPUs (AMD EPYC).", "Together these used 18 vCPU-minutes."]}}